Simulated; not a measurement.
{"formula": "YFeO3", "space_group": "P6_3/mmc", "property": "altermagnetism and spin splitting", "method": {"name": "r²SCAN+U (U = 2.5 eV on Fe)", "program": "dft", "known_error": "Its classing of a given order agreed with a second analysis for all 137 antiferromagnets in our tests, so it is as sure as the calculated order and structure."}, "notes": ["These values belong to the calculated collinear order, which may well not be the real one, and another order would have others.", "The remaining notes are on the crystal's structure and ground state.", "In our tests on oxides, the gap in r²SCAN with a U missed measured ones by 0.5 eV on average, and was about as often too wide as too narrow.", "r²SCAN+U can choose the wrong magnetic order, or give one to a crystal that really has none."], "caution": "The crystal's structure or ground state is in some doubt; see the notes after the results.", "values": {"is_altermagnet": false, "largest_spin_moment_within_a_sphere_μB": 3.87}, "structure": {"cell": {"a": 3.526, "c": 11.719}, "sites": [["Y", "2a", 0, 0, 0], ["Fe", "2c", "1/3", "2/3", 0.25], ["O", "2b", 0, 0, 0.25], ["O", "4f", "1/3", "2/3", 0.0856]], "relaxed_in": "r²SCAN+U (U = 2.5 eV on Fe)", "starting_structure": "a calculated one from the Materials Cloud three-dimensional crystals database, as copied in the data set Massive Atomic Diversity"}, "ground_state": {"method": "r²SCAN+U", "program": "dft", "energy_above_hull_meV_per_atom": 43, "magnetic_order": "antiferromagnetic"}, "notes_on_the_results": {"notes": ["In the calculated order, spins are opposed in 2/3 of the Fe–Fe pairs at 3.53 Å. The real crystal's pattern can be another.", "It isn't an altermagnet, since a translation takes one spin's atoms to the other's, which makes the two spins' bands the same at every k-point. None of the orders that were searched is one.", "The remaining notes are on the crystal's structure and ground state.", "The crystal lies 43 meV per atom above another structure of this formula, a measured one (COD 2101386) in space group Pnma.", "A non-collinear magnetic order, of which none was calculated, is likely to be lower.", "In its magnetic order, a distortion shifts atoms by up to 0.03 Å, which is averaged out in the structure that is given."]}}